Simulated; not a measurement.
{"formula": "Ba3Tb2P4S16", "space_group": "Pbcn", "property": "relaxed structure and ground state", "method": {"name": "LDA", "program": "our DFT code", "in_general": "The crystal is relaxed with density functional theory in our DFT code, a plane-wave PAW code, using LDA, the local density approximation, with spin. DFT starts from a learned potential's guess (PET-MAD or PET-OMat) where that lies near the starting structure, and from the starting structure too where the guess goes far. A few collinear magnetic orders are tried wherever a moment survives, and the relaxation keeps the starting symmetry unless such an order lowers it. All this is at 0 K, for perfectly ordered crystals, without zero-point energy, spin–orbit coupling, a Hubbard U or long-range dispersion forces.", "caveats": ["Holding 4f in the core can leave false steps in formation energy against La and Lu, which keep it in the valence. We haven't measured them in LDA. A frozen 4f shell overstates the lanthanides' contraction. In our r²SCAN tests against measured cells, insulators' volumes were typically 2% too large with Pr or Nd and 1 to 2% too small with Dy to Tm, against 0.5% too large with Y, La or Lu.", "Its PAW files were made for PBE, and in tests two programs' LDA formation energies typically differed by 0.01 eV per atom, and by 0.02 in oxides.", "Our PAW files hold the 4f electrons of Tb in the core, as those of a trivalent ion, so its 4f moments and levels are left out unless a method treats that shell by name."]}, "notes": ["Tb is calculated as trivalent, with its 4f electrons held in the core, so their moment and levels are left out. Its PAW file is pslibrary's, regenerated by Quantum ESPRESSO 7.5's atomic code with an added f projector that was set by agreement with VASP.", "Holding 4f in the core can leave false steps in formation energy against La and Lu, which keep it in the valence. We haven't measured them in LDA. A frozen 4f shell overstates the lanthanides' contraction. In our r²SCAN tests against measured cells, insulators' volumes were typically 2% too large with Pr or Nd and 1 to 2% too small with Dy to Tm, against 0.5% too large with Y, La or Lu."], "structure": {"cell": {"a": 18.636, "b": 10.055, "c": 12.361}, "sites": [["Ba", "4c", 0, 0.1204, 0.25], ["Ba", "8d", 0.2285, 0.2156, 0.6139], ["Tb", "8d", 0.0744, 0.3713, 0.8873], ["P", "8d", 0.1038, 0.4951, 0.1392], ["P", "8d", 0.131, 0.0558, 0.9529], ["S", "8d", 0.0146, 0.3856, 0.0989], ["S", "8d", 0.0296, 0.1163, 0.914], ["S", "8d", 0.0691, 0.3152, 0.6681], ["S", "8d", 0.1462, 0.0639, 0.118], ["S", "8d", 0.1506, 0.1271, 0.3942], ["S", "8d", 0.1542, 0.4318, 0.2726], ["S", "8d", 0.1719, 0.4944, 0.5122], ["S", "8d", 0.1949, 0.2045, 0.8883]], "relaxed_in": "LDA", "starting_structure": "a measured one from the Crystallography Open Database", "before_relaxation": {"space_group": "Pbcn", "cell": {"a": 19.113, "b": 10.261, "c": 12.616}, "sites": [["Ba", "4c", 0, 0.1196, 0.25], ["Ba", "8d", 0.2278, 0.2111, 0.6112], ["Tb", "8d", 0.0736, 0.3715, 0.887], ["P", "8d", 0.1027, 0.4954, 0.1397], ["P", "8d", 0.1312, 0.0609, 0.9514], ["S", "8d", 0.0163, 0.3868, 0.1001], ["S", "8d", 0.0316, 0.1175, 0.9142], ["S", "8d", 0.0695, 0.3189, 0.6675], ["S", "8d", 0.1469, 0.0689, 0.1127], ["S", "8d", 0.1503, 0.1181, 0.3945], ["S", "8d", 0.1528, 0.4327, 0.2698], ["S", "8d", 0.1684, 0.4938, 0.5139], ["S", "8d", 0.1929, 0.2058, 0.8854]]}}, "values": {"volume_Å3_per_atom": 23.16, "density_g_per_cm3": 3.92, "formation_energy_eV_per_atom": -1.249, "band_gap_eV": 2.17, "least_direct_gap_eV": 2.18, "magnetic_order_without_4f_moments": "none"}, "measured": ["The calculation began from the structure of COD 4000674 (Klawitter et al., Chemistry of Materials, 2005, doi:10.1021/cm051860n)."], "notes_on_the_results": {"notes": ["Relaxed Ba₃Tb₂P₄S₁₆: space group Pbcn, 100 atoms in the primitive cell, 23.16 Å³ per atom, 3.92 g/cm³", "Neighbours: Ba1 has 8 S at 3.17 to 3.33 Å. Ba2 has 9 S at 3.16 to 3.45 Å. Tb has 8 S at 2.72 to 2.96 Å. P1 and P2 have 4 S at 2.00 to 2.07 Å. S1 and S3 have 1 P at 2.05 to 2.06 Å, 2 Tb at 2.77 to 2.96 Å and 1 Ba at 3.21 to 3.27 Å. S2 and S6 have 1 P at 2.00 to 2.04 Å, 1 Tb at 2.72 to 2.85 Å and 1 Ba at 3.17 to 3.29 Å. S4 has 1 P at 2.06 Å and 3 Ba (1 at 3.20, 1 at 3.22 and 1 at 3.23 Å). S5 has 1 P at 2.01 Å and 2 Ba at 3.21 and 3.33 Å. S7 and S8 have 1 P at 2.02 to 2.07 Å, 1 Tb at 2.74 to 2.80 Å and 2 Ba at 3.16 to 3.45 Å. The shortest Ba–P distance is 3.74 Å.", "Formation energy: −1.249 eV per atom, from bcc Ba (space group Im-3m), hcp Tb (space group P6_3/mmc), black P (space group Cmce; measured enthalpies usually start from red P or else from white P, which lies higher) and orthorhombic S₈ (space group Fddd).", "Magnetism: no moments survive from a start with parallel spins. Tb's 4f moment is left out, since its 4f electrons are held in the core.", "Band gap (LDA): 2.17 eV, indirect, from Γ to a point near k = (0.08, 0.17, 0.19). At their nearest, the two edges' k-points lie 0.15 Å⁻¹ apart. The least direct gap is 2.18 eV, at a point near k = (0, 0, 0.17). Here k is in the reciprocal axes of the conventional cell."]}, "run_times": {"this_calculation": ["The learned potential PET-OMat, first guess at the structure, which DFT may not use (100 atoms): 12 s on 4 vCPUs (Intel Xeon).", "Our DFT code, LDA single point, 2 runs (100 atoms): 46 s (16 k-points) and 1.8 min (4 k-points, spin-polarised) on 16 vCPUs.", "Our DFT code, LDA relaxation (100 atoms, 4 k-points, 10 steps): 3.1 min on 16 vCPUs (AMD EPYC).", "Our DFT code, LDA single point with band energies, 2 runs (100 atoms, 4 k-points): 4.4 min (bands at 20 k-points) and 11 min (bands at 37 k-points) on 16 vCPUs (Intel Xeon).", "Together these used 5.6 vCPU-hours."]}}